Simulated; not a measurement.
{"formula": "LiAuF5", "space_group": "P-1", "property": "band gap", "method": {"name": "HSE06, without phonons or spin–orbit coupling, but for the values that name the coupling", "program": "dft", "known_error": "In our one test on a compound with trivalent Cu, Ag or Au, the mixed-valent AgO, HSE06's gap was a few tenths of an eV narrower than the measured one, though it often overstates other metals' gaps between d levels."}, "notes": ["If this gap lies between the filled and the empty d levels of Au, excitations within that shell can absorb light far below it.", "HSE06's band edges were sought on its k-mesh, at points where the ground state's bands lie at or near their edges, and where its own levels pointed to a narrower gap. So a place that symmetry doesn't fix is usually taken from those bands, and is only rough.", "The change that spin–orbit coupling makes to the gap is from HSE06 made self-consistent with it.", "Coordinates of k are in the reciprocal axes of the conventional cell."], "caution": "The crystal's structure or ground state is in some doubt; see the notes after the results.", "values": {"band_gap_eV": 3.1, "gap_type": "indirect, but nearly direct", "valence_top_at": "zone-boundary point k = (−0.5, 0.5, 0.5)", "conduction_bottom_at": "near k = (0.14, −0.55, 0.15)", "least_direct_gap_eV": 3.12, "least_direct_gap_at": "near k = (0.2, −0.5, 0.13)", "band_gap_with_spin_orbit_eV": 2.92, "gap_type_with_spin_orbit": "direct, or nearly so", "least_direct_gap_with_spin_orbit_eV": 2.92}, "structure": {"cell": {"a": 5.074, "b": 5.712, "c": 7.704, "alpha": 87.35, "beta": 112.56, "gamma": 110.05}, "sites": [["Li", "2i", 0.3685, 0.0848, 0.7354], ["Au", "1a", 0, 0, 0], ["Au", "1g", 0, 0.5, 0.5], ["F", "2i", 0.0142, 0.1426, 0.2248], ["F", "2i", 0.1756, 0.7709, 0.1454], ["F", "2i", 0.2905, 0.8371, 0.556], ["F", "2i", 0.3218, 0.3765, 0.6425], ["F", "2i", 0.4037, 0.2044, 1.0272]], "relaxed_in": "r²SCAN", "starting_structure": "a calculated one from the Alexandria database"}, "ground_state": {"method": "r²SCAN", "program": "dft", "energy_above_hull_meV_per_atom": 27, "band_gap_eV": 1.61, "band_gap_with_spin_orbit_eV": 1.44, "magnetic_order": "none"}, "notes_on_the_results": {"notes": ["In hindsight, the test on AgO probably shows no error of HSE06's.", "The remaining notes are on the crystal's structure and ground state.", "The crystal's relaxation moved far from the starting structure.", "Started from a learned potential's guess instead, DFT relaxes the crystal into another form, with space group P-1 and 13.31 Å³ per atom, which is 9 meV per atom lower, and which the energy above the hull doesn't count."]}, "run_times": {"this_property": ["HSE06 single point with band energies, 2 runs (14 atoms): 16 s (18 k-points, bands at 5 k-points) and 35 s (60 k-points, bands at 11 k-points) on 16 vCPUs (Intel Xeon).", "HSE06+SOC single point with band energies (14 atoms, 18 k-points, bands at 5 k-points): 78 s on 16 vCPUs (Intel Xeon).", "Together these used 34 vCPU-minutes."]}}